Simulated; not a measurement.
{"formula": "W4MoO12", "space_group": "P1", "property": "relaxed structure and formation energy", "method": {"name": "r²SCAN+U (U = 3 eV on W and 2.7 eV on Mo)", "program": "dft", "known_error": "On oxides and halides with a U in our tests, it missed measured formation enthalpies by 0.03 eV per atom and volumes by 1% on average. Its competing phases and elements may have used one too. Put on one zero, their energies agreed within 0.13 meV per atom in nine of ten, but about one magnetic run in fifty ended in another state."}, "notes": ["A learned potential took the relaxation's first steps, and DFT finished it. No distortion of lower symmetry was looked for, except any that an order of spins or orbitals brings, so the crystal may be unstable against one.", "The values with spin–orbit coupling rest on a further run, with no atom moved and the spins started along c. All the others leave it out.", "The hull is built from a list of measured and predicted phases of these elements, in the same method. Most of those were relaxed by a learned potential and then loosely by DFT, which in a few left the potential's cell as it was.", "The energies of the metals with a U, and of O₂, F₂ and Cl₂, each have a shift that is fitted to measured formation enthalpies.", "A label such as W1 counts that element's sites, in the structure's order.", "The formation energy is relative to W's fitted energy, Mo's fitted energy and O₂'s fitted energy.", "Our list of phases has no other structure of this formula, so none was compared.", "Its gap is called direct or indirect in the zone of the magnetic cell, which is twice as large as the crystal's primitive cell and folds its bands.", "The formation energy isn't corrected for spin–orbit coupling.", "The gap in r²SCAN+U may be too narrow, but a U on Mo or W can also open a gap in a crystal that is really a metal.", "The magnetic orders were compared without spin–orbit coupling, which is strong on W, and can change which is lowest.", "r²SCAN+U can choose the wrong magnetic order, or give one to a crystal that really has none.", "With a U, an order of the d orbitals can distort a crystal far more than it really does."], "caution": "Some of these results are doubtful; see the notes after them.", "values": {"formation_energy_eV_per_atom": -2.017, "energy_above_hull_meV_per_atom": 127, "band_gap_eV": 0.51, "gap_is_direct": false, "least_direct_gap_eV": 0.56, "density_g_per_cm3": 7.99, "volume_Å3_per_atom": 12.51, "magnetic_order": "antiferromagnetic", "kind_of_order_is_decided_in_this_method": true, "net_moment_μB_per_formula_unit": 0.0, "band_gap_with_spin_orbit_eV": 0.49, "dimensions_of_bonding": 3, "is_polar": true, "nearest_neighbours_Å": {"W–O": 1.79, "Mo–O": 2.11}, "neighbours": {"W1, W2, W3, W4, W5, W6, W7 and W8": "6 O at 1.79 to 2.07 Å [WO₆ octahedron, uneven bonds, angles 75 to 105°]", "Mo1 and Mo2": "8 O at 2.11 to 2.35 Å [MoO₈ cube]", "O1, O3, O5, O6, O7, O8, O10, O12, O13, O15, O17, O18, O19, O20, O22 and O24": "2 W at 1.92 to 2.03 Å and 1 Mo at 2.11 to 2.35 Å", "O2, O11, O14 and O23": "2 W (1 at 1.79 to 1.80 and 1 at 2.04 to 2.07 Å) (143 to 144° apart)", "O4, O9, O16 and O21": "2 W at 1.80 to 2.01 Å (145 to 146° apart)"}, "shortest_distances_of_other_pairs_Å": {"W–Mo": 3.19, "W–W": 3.64}, "lowest_mixture_of_other_formulas": [{"formula": "W17O47", "space_group": "P2/m", "share_of_atoms": 0.579, "formation_energy_eV_per_atom": -2.182, "structure_is_from": "the Materials Project"}, {"formula": "WMoO4", "space_group": "Cmmm", "share_of_atoms": 0.353, "formation_energy_eV_per_atom": -2.111, "structure_is_by_analogy": true}, {"formula": "WO2", "space_group": "P4_2/mnm", "share_of_atoms": 0.068, "formation_energy_eV_per_atom": -1.988, "structure_is_from": "the Materials Project"}], "energy_above_that_mixture_meV_per_atom": 127}, "structure": {"cell": {"a": 6.496, "b": 6.518, "c": 10.593, "alpha": 87.97, "beta": 87.74, "gamma": 71.73}, "sites": [["W", "1a", 0, 0, 0], ["W", "1a", 0.003, 0.0244, 0.4814], ["W", "1a", 0.2497, 0.2457, 0.7493], ["W", "1a", 0.2733, 0.2625, 0.2377], ["W", "1a", 0.4897, 0.5136, 0.5048], ["W", "1a", 0.5047, 0.5158, 0.9813], ["W", "1a", 0.7503, 0.7451, 0.2486], ["W", "1a", 0.7715, 0.763, 0.7377], ["Mo", "1a", 0.5021, 0.0166, 0.4929], ["Mo", "1a", 0.9977, 0.5012, 0.9987], ["O", "1a", 0.0303, 0.5322, 0.1941], ["O", "1a", 0.0434, 0.1699, 0.3406], ["O", "1a", 0.1429, 0.188, 0.0856], ["O", "1a", 0.1521, 0.0443, 0.8507], ["O", "1a", 0.1786, 0.1524, 0.5862], ["O", "1a", 0.2094, 0.7031, 0.0229], ["O", "1a", 0.295, 0.8073, 0.4662], ["O", "1a", 0.3248, 0.3578, 0.9062], ["O", "1a", 0.3472, 0.4654, 0.6467], ["O", "1a", 0.3584, 0.3303, 0.4051], ["O", "1a", 0.4667, 0.353, 0.1444], ["O", "1a", 0.4748, 0.9817, 0.2966], ["O", "1a", 0.5284, 0.0421, 0.7114], ["O", "1a", 0.5489, 0.6569, 0.8383], ["O", "1a", 0.6384, 0.6997, 0.5832], ["O", "1a", 0.6538, 0.553, 0.3452], ["O", "1a", 0.6811, 0.648, 0.0839], ["O", "1a", 0.7038, 0.2123, 0.5239], ["O", "1a", 0.8015, 0.3004, 0.9675], ["O", "1a", 0.8179, 0.8703, 0.4077], ["O", "1a", 0.8491, 0.9563, 0.1485], ["O", "1a", 0.863, 0.814, 0.9059], ["O", "1a", 0.9613, 0.8576, 0.6449], ["O", "1a", 0.9775, 0.4699, 0.7792]], "relaxed_in": "r²SCAN+U (U = 3 eV on W and 2.7 eV on Mo)", "before_relaxation": {"source": "a calculated one from the Alexandria database", "space_group": "I4/mmm", "cell": {"a": 7.816, "c": 7.382}, "sites": [["W", "8f", 0.25, 0.25, 0.25], ["Mo", "2a", 0, 0, 0], ["O", "8h", 0.3037, 0.3037, 0], ["O", "16n", 0, 0.2292, 0.1763]]}}, "notes_on_the_results": {"notes": ["The crystal's relaxation began in space group I4/mmm with 17 atoms in the primitive cell, and didn't keep that symmetry.", "Against the structure on which the magnetic orders were first compared, the lowest one's relaxation shifts atoms by up to 0.17 Å.", "Occupations of the d shells' natural orbitals, out of 1 for each spin, with U = 2.7 eV on Mo and 3 eV on W: W7, majority 0.95, 0.38, 0.34, 0.31 × 2 and minority 0.36, 0.33, 0.28, 0.26, 0.16; W3, majority 0.85, 0.38, 0.36, 0.35, 0.30 and minority 0.36, 0.35, 0.27, 0.23, 0.21; W2, majority 0.94, 0.38, 0.35, 0.33, 0.30 and minority 0.36, 0.33, 0.28, 0.26, 0.18; W6, majority 0.94, 0.38, 0.34, 0.32, 0.30 and minority 0.36, 0.34, 0.28, 0.26, 0.19. Other sites are left out.", "The electrons with a U may settle in several states, and this is the lowest that a search found in this cell. The orbitals with a U have less symmetry than the starting structure, and the atoms were free to follow.", "A U works against bonds between atoms of Mo or W, and favours moments in their place: in our tests with r²SCAN, it removed the pairs of MoO₂'s measured structure, and took the real La₂Mo₂O₇ from 9 to 67 meV per atom above the hull. Here such atoms have moments and lie near enough to bond, so those moments, the structure and any gap may be false, and the crystal may seem more stable than it is."]}, "run_times": {"relaxation_and_ground_state": ["The learned potential PET-MAD, first guess at the structure, which DFT may not use (17 atoms): 12 s on 4 vCPUs (Intel Xeon).", "r²SCAN+U single point, 12 runs (17 atoms): from 6 s (5×5×5 k-mesh, light settings) to 15 s (45 k-points, spin-polarised) on 4 vCPUs (AMD EPYC), summing to 2.3 min.", "r²SCAN+U single point, 22 runs (spin-polarised): from 13 s (34 atoms, 48 k-points, light settings) to 3.4 min (68 atoms, 32 k-points, light settings) on 16 vCPUs (AMD EPYC), summing to 20 min.", "r²SCAN+U search for the lowest filling of the orbitals, 2 runs (17 atoms, spin-polarised, light settings): 5.5 min (16 k-points) and 9.9 min (18 k-points) on 4 vCPUs (AMD EPYC).", "r²SCAN+U search for the lowest filling of the orbitals (68 atoms, 8 k-points, spin-polarised, light settings): 50 s on 16 vCPUs (AMD EPYC).", "r²SCAN+U relaxation, 10 runs: from 11 s (17 atoms, 192 k-points, 7 steps) to 19 min (68 atoms, 48 k-points, spin-polarised, 18 steps) on 16 vCPUs (AMD EPYC), summing to 35 min.", "r²SCAN+U relaxation (68 atoms, 112 k-points, spin-polarised, 2 steps): 5.4 min on 32 vCPUs (AMD EPYC).", "r²SCAN+U single point with band energies, 4 runs (68 atoms, spin-polarised): from 58 s (16 k-points, bands at 14 k-points) to 7.6 min (48 k-points, bands at 145 k-points) on 16 vCPUs (AMD EPYC), summing to 17 min.", "r²SCAN+U+SOC single point with band energies (68 atoms, 16 k-points, bands at 14 k-points): 20 min on 32 vCPUs (AMD EPYC).", "Together these used 34 vCPU-hours."]}}